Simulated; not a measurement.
{"material": "amorphous SiO₂/largely crystalline HfO₂ with an oxide layer of 75% Ba and 25% Nb", "family": "dipole layers between amorphous silica and largely crystalline hafnia", "design": {"dopant": "Nb", "codopant": "Ba", "share": 75}, "added_cations_1e14_per_cm2": {"Ba": 5.44, "Nb": 1.81}, "method": "Learned potentials made this structure. NEP89 quenched the two films, and PET-MAD relaxed them, and then, with every mass set to 25 u, melted the middle of the stack at 5000 K, held it at 3200 K for 4.5 ps, cooled it to 1400 K in 9 ps and then to 100 K, and relaxed it. r²SCAN at 500 eV (PAW, Γ point, dipole correction) then relaxed it for up to 12 steps, towards 0.12 eV/Å. Atoms tagged 0 stayed where the potentials put them, and those tagged 2 moved as one body. The undoped stacks' and crystalline oxides' values were calculated beforehand in the DFT code, with the same PAW files. A threshold shift is the vacuum step of a blank, which is the same stack with a layer of HfO₂, less this stack's.", "check_against_measurements": "This method missed its check: for six elements, differences between mean shifts were 0.32 V off, where 0.25 was allowed and predicting no change gives 0.44. That supports a large change's direction, and not its size. The other quantities are unchecked. No measured shift was compared for Ba. No measured shift was compared for Nb.", "limits": "There is no silicon channel, gate metal or fixed charge, and the layer was put at the interface by hand. The potentials have no explicit long-range electrostatics. PET-MAD's energies favour large dipoles more than r²SCAN's do, so it probably exaggerates differences between layers. The slab's free faces can set its gap. The melt's height is fixed by an assumed volume for each oxide, which the added thickness mostly repeats.", "note": "This is one small glass. Its step scatters from glass to glass by 0.6 to 1.2 V, depending on the layer, so only the mean of many is a prediction. A state's shares are as the DFT code divides it among the atoms, and another division would give other shares.", "zero_of_the_shifts": "The blank only adds HfO₂ to HfO₂, which should shift nothing, yet its vacuum step lies 0.26 ± 0.05 V from that of the stack with no layer, for an unknown cause. So the zero of these shifts is unsure by about that much, and those from the blank were mostly more negative than the measured ones.", "threshold_shift_of_all_cells_V": {"mean": -1.18, "standard_error": 0.075, "cells": 127, "mean_from_the_stack_with_no_layer": -0.92}, "r2SCAN": {"vacuum_step_hafnia_less_silica_eV": 1.164, "slab_gap_eV": 2.267, "highest_filled_state_shares": {"O": 0.94, "Si": 0.0, "Hf": 0.05, "Ba": 0.01, "Nb": 0.0}, "lowest_empty_state_shares": {"O": 0.61, "Si": 0.37, "Hf": 0.0, "Ba": 0.02, "Nb": 0.0}, "threshold_shift_V": -2.13, "largest_force_left_eV_per_angstrom": 0.107, "dopants": {"Ba": {"effective_coordination_number": 5.39, "oxygen_bond_angstrom": 2.675, "share_of_its_oxygens_on_Si": 0.41, "share_of_its_oxygens_on_Hf": 0.55}, "Nb": {"effective_coordination_number": 5.11, "oxygen_bond_angstrom": 1.95, "share_of_its_oxygens_on_Si": 0.1, "share_of_its_oxygens_on_Hf": 0.6}}, "Si_O_Si_bridges": 43, "oxygens_on_one_Si": 10, "O_O_bonds": 0}, "HSE06_on_that_structure": {"vacuum_step_hafnia_less_silica_eV": 1.101, "slab_gap_eV": 3.2}, "structure_from_the_learned_potentials": {"cell_angstrom": [10.5, 10.5, 30.0], "elements": "O Si Si Si O O O Si O O O O O O O Si O O Si Si O O Si O O Si O O Si O Si O Si O Si O O O Si O O O O O Si Si O O O Si O O O O Si O O Si O O O O O Si O Si O Si Si Si O O O O Hf O O O Hf Hf O Hf O Hf Hf O O Hf O O O O Hf O O O O Hf Hf O O O Hf O O Hf O O O O Hf O Hf Hf O O Hf Hf Hf O O O O O O O O O Hf O O Hf Hf Hf Hf O O O O Hf O O O O Ba O Ba O Ba Ba Ba O O Ba O Nb O Nb O O O O O", "tags": "0001010110010101001110110111000101111000000100001001010101111010110001011212121111122222121211121222222211212221121212112122121111212212112221111111111111111111111", "positions_angstrom": [[7.743, 0.365, 5.727], [9.655, 6.299, 8.346], [7.18, 1.645, 6.602], [9.813, 7.67, 11.165], [1.966, 5.513, 5.93], [2.455, 3.252, 9.863], [10.245, 7.582, 7.561], [1.907, 9.437, 10.497], [2.027, 0.583, 10.934], [6.762, 8.245, 5.533], [7.498, 1.3, 8.18], [8.575, 3.411, 12.399], [8.402, 5.485, 7.696], [6.296, 7.892, 10.794], [0.429, 5.288, 8.268], [10.168, 3.02, 12.25], [3.124, 0.401, 6.954], [3.268, 7.054, 7.692], [9.695, 9.729, 16.342], [3.225, 7.626, 12.83], [10.215, 6.703, 12.392], [9.973, 4.476, 5.976], [7.39, 3.107, 13.638], [6.964, 4.287, 14.618], [5.882, 6.712, 7.52], [0.632, 5.759, 13.361], [0.458, 8.744, 10.696], [7.193, 10.287, 10.308], [1.796, 0.036, 7.824], [5.55, 1.588, 6.403], [4.544, 6.226, 8.278], [2.888, 8.619, 11.507], [3.195, 3.532, 8.37], [9.366, 6.75, 9.871], [9.676, 1.294, 14.482], [0.624, 4.251, 12.668], [2.134, 6.421, 13.148], [1.057, 1.199, 8.718], [6.973, 10.341, 8.729], [4.412, 6.795, 5.394], [4.245, 4.676, 7.896], [9.366, 8.758, 5.542], [4.045, 2.17, 8.479], [6.334, 5.186, 11.286], [7.913, 9.271, 6.122], [8.308, 4.665, 6.298], [7.144, 5.593, 5.495], [2.264, 9.379, 8.869], [9.473, 10.237, 14.782], [2.872, 6.86, 6.114], [5.365, 10.351, 8.371], [4.487, 6.374, 9.846], [7.734, 9.245, 7.771], [4.527, 6.694, 12.407], [6.051, 6.814, 5.908], [0.091, 2.565, 10.735], [7.751, 3.126, 6.272], [7.099, 9.105, 11.52], [8.615, 8.585, 11.703], [8.802, 0.195, 17.336], [0.789, 9.728, 16.621], [1.903, 3.441, 7.358], [6.115, 2.501, 12.846], [0.908, 4.65, 6.835], [0.134, 1.991, 15.557], [5.511, 6.51, 11.11], [0.64, 10.018, 6.853], [0.274, 8.526, 6.362], [4.538, 0.976, 7.521], [1.451, 1.939, 10.103], [1.712, 7.989, 5.724], [8.212, 2.015, 14.568], [8.832, 6.899, 20.283], [2.228, 5.836, 22.785], [8.365, 2.484, 20.738], [10.202, 2.341, 22.578], [6.496, 3.846, 20.99], [2.229, 9.337, 22.788], [5.086, 2.31, 20.318], [0.027, 5.872, 20.072], [4.846, 0.011, 16.019], [3.189, 5.61, 20.36], [9.404, 0.879, 20.183], [3.695, 9.336, 24.185], [6.359, 0.593, 23.084], [7.475, 2.344, 22.786], [4.947, 5.842, 22.601], [6.359, 7.591, 23.084], [1.922, 7.163, 16.273], [4.99, 0.59, 24.558], [6.722, 8.919, 17.875], [7.805, 4.093, 24.602], [10.144, 9.377, 20.508], [3.558, 7.687, 20.363], [3.693, 3.677, 20.033], [7.472, 9.342, 22.789], [8.99, 8.257, 16.374], [3.695, 2.335, 24.186], [8.952, 2.341, 24.166], [10.244, 7.591, 24.533], [7.804, 0.594, 24.601], [10.2, 5.84, 22.578], [3.694, 5.836, 24.183], [4.947, 9.341, 22.602], [6.353, 7.463, 20.943], [7.14, 5.723, 20.308], [2.547, 7.585, 24.602], [4.99, 9.724, 19.596], [2.547, 4.086, 24.601], [4.99, 7.587, 24.559], [1.115, 0.586, 23.066], [6.723, 1.004, 20.895], [1.824, 8.412, 17.723], [1.115, 4.086, 23.064], [2.542, 10.041, 18.825], [2.546, 0.586, 24.606], [1.069, 5.499, 16.79], [8.952, 5.84, 24.166], [8.554, 7.741, 18.294], [1.291, 4.489, 20.93], [10.245, 4.088, 24.534], [8.272, 9.212, 19.774], [10.242, 0.591, 24.534], [4.99, 4.09, 24.56], [2.69, 4.359, 16.022], [4.948, 2.343, 22.603], [7.7, 2.37, 18.88], [3.686, 1.078, 20.832], [3.238, 9.67, 20.758], [2.786, 2.285, 14.419], [2.23, 2.335, 22.788], [5.314, 7.778, 19.089], [1.114, 7.587, 23.064], [8.951, 9.34, 24.166], [7.417, 0.279, 18.871], [7.474, 5.841, 22.787], [0.063, 8.422, 18.774], [5.434, 1.36, 18.443], [7.805, 7.59, 24.6], [6.359, 4.092, 23.084], [10.2, 9.341, 22.578], [0.195, 5.511, 14.884], [10.342, 1.618, 13.04], [1.253, 0.073, 20.99], [6.823, 3.029, 10.432], [2.909, 1.52, 17.253], [4.354, 4.417, 14.0], [0.738, 3.534, 17.405], [6.271, 8.513, 15.285], [1.474, 2.206, 19.584], [4.18, 0.416, 13.36], [9.891, 5.94, 17.979], [5.007, 5.778, 19.519], [8.526, 3.706, 16.915], [9.023, 4.345, 20.296], [4.238, 0.023, 17.739], [6.432, 9.632, 12.838], [1.962, 2.592, 16.052], [1.886, 6.072, 18.836], [7.092, 6.346, 18.37], [0.871, 7.603, 21.029], [3.666, 8.527, 14.034], [4.012, 8.439, 17.557]]}, "structure_after_r2SCAN": {"cell_angstrom": [10.5, 10.5, 30.0], "elements": "O Si Si Si O O O Si O O O O O O O Si O O Si Si O O Si O O Si O O Si O Si O Si O Si O O O Si O O O O O Si Si O O O Si O O O O Si O O Si O O O O O Si O Si O Si Si Si O O O O Hf O O O Hf Hf O Hf O Hf Hf O O Hf O O O O Hf O O O O Hf Hf O O O Hf O O Hf O O O O Hf O Hf Hf O O Hf Hf Hf O O O O O O O O O Hf O O Hf Hf Hf Hf O O O O Hf O O O O Ba O Ba O Ba Ba Ba O O Ba O Nb O Nb O O O O O", "tags": "0001010110010101001110110111000101111000000100001001010101111010110001011212121111122222121211121222222211212221121212112122121111212212112221111111111111111111111", "positions_angstrom": [[7.743, 0.365, 5.727], [9.655, 6.299, 8.346], [7.18, 1.645, 6.602], [9.918, 7.689, 11.171], [1.966, 5.513, 5.93], [2.48, 3.282, 9.85], [10.245, 7.582, 7.561], [1.984, 9.492, 10.508], [2.051, 0.641, 10.907], [6.762, 8.245, 5.533], [7.498, 1.3, 8.18], [8.9, 3.751, 12.414], [8.402, 5.485, 7.696], [6.383, 8.009, 10.649], [0.429, 5.288, 8.268], [10.451, 3.28, 12.195], [3.124, 0.401, 6.954], [3.268, 7.054, 7.692], [10.211, 9.971, 16.173], [3.463, 7.826, 12.794], [10.348, 6.783, 12.42], [9.973, 4.476, 5.976], [7.763, 3.405, 13.667], [7.33, 4.632, 14.576], [5.882, 6.712, 7.52], [0.913, 5.919, 13.32], [0.564, 8.752, 10.71], [7.29, 10.362, 10.284], [1.796, 0.036, 7.824], [5.55, 1.588, 6.403], [4.544, 6.226, 8.278], [3.065, 8.757, 11.451], [3.195, 3.532, 8.37], [9.445, 6.749, 9.881], [10.085, 1.609, 14.472], [0.981, 4.469, 12.509], [2.35, 6.66, 13.077], [1.057, 1.199, 8.718], [6.973, 10.341, 8.729], [4.412, 6.795, 5.394], [4.245, 4.676, 7.896], [9.366, 8.758, 5.542], [4.045, 2.17, 8.479], [6.484, 5.302, 11.144], [7.913, 9.271, 6.122], [8.308, 4.665, 6.298], [7.144, 5.593, 5.495], [2.264, 9.379, 8.869], [9.88, 10.535, 14.654], [2.872, 6.86, 6.114], [5.365, 10.351, 8.371], [4.524, 6.425, 9.835], [7.734, 9.245, 7.771], [4.746, 6.863, 12.357], [6.051, 6.814, 5.908], [0.137, 2.71, 10.658], [7.751, 3.126, 6.272], [7.203, 9.161, 11.466], [8.698, 8.598, 11.646], [9.379, 0.404, 17.234], [1.326, 9.978, 16.356], [1.903, 3.441, 7.358], [6.526, 2.729, 12.871], [0.908, 4.65, 6.835], [0.599, 2.249, 15.512], [5.637, 6.616, 11.018], [0.64, 10.018, 6.853], [0.274, 8.526, 6.362], [4.538, 0.976, 7.521], [1.471, 1.973, 10.083], [1.712, 7.989, 5.724], [8.64, 2.37, 14.599], [9.382, 7.246, 20.135], [2.782, 6.171, 22.628], [8.933, 2.808, 20.596], [10.755, 2.676, 22.422], [7.05, 4.17, 20.831], [2.783, 9.672, 22.631], [5.632, 2.637, 20.187], [0.567, 6.201, 19.959], [5.352, 0.293, 15.885], [3.747, 5.933, 20.24], [9.977, 1.212, 20.072], [4.249, 9.67, 24.028], [6.913, 0.927, 22.927], [8.028, 2.679, 22.629], [5.501, 6.177, 22.444], [6.913, 7.925, 22.927], [2.401, 7.416, 16.117], [5.544, 0.924, 24.401], [7.251, 9.256, 17.738], [8.359, 4.427, 24.445], [10.692, 9.711, 20.358], [4.112, 7.999, 20.219], [4.249, 4.005, 19.902], [8.026, 9.677, 22.632], [9.52, 8.494, 16.203], [4.249, 2.67, 24.029], [9.506, 2.676, 24.009], [10.798, 7.926, 24.376], [8.357, 0.928, 24.444], [10.754, 6.175, 22.422], [4.248, 6.171, 24.026], [5.5, 9.676, 22.445], [6.902, 7.798, 20.787], [7.693, 6.058, 20.181], [3.101, 7.92, 24.445], [5.526, 10.032, 19.438], [3.101, 4.421, 24.444], [5.544, 7.922, 24.402], [1.669, 0.921, 22.91], [7.281, 1.343, 20.729], [2.358, 8.724, 17.528], [1.669, 4.42, 22.907], [3.092, 10.325, 18.654], [3.1, 0.92, 24.45], [1.602, 5.775, 16.744], [9.506, 6.174, 24.009], [9.099, 8.1, 18.158], [1.853, 4.824, 20.788], [10.799, 4.422, 24.377], [8.816, 9.555, 19.646], [10.796, 0.925, 24.377], [5.544, 4.424, 24.403], [3.205, 4.625, 16.0], [5.502, 2.677, 22.446], [8.291, 2.677, 18.72], [4.235, 1.384, 20.661], [3.779, 9.976, 20.624], [3.148, 2.627, 14.3], [2.783, 2.669, 22.631], [5.861, 8.083, 18.953], [1.668, 7.922, 22.907], [9.504, 9.675, 24.009], [7.962, 0.608, 18.73], [8.028, 6.176, 22.63], [0.612, 8.78, 18.6], [5.986, 1.676, 18.301], [8.359, 7.925, 24.444], [6.913, 4.426, 22.928], [10.754, 9.675, 22.422], [0.581, 5.614, 14.853], [10.679, 1.908, 12.992], [1.818, 0.379, 20.824], [7.27, 3.129, 10.486], [3.442, 1.827, 17.145], [4.759, 4.678, 13.991], [1.22, 3.814, 17.336], [6.633, 8.652, 15.264], [2.044, 2.541, 19.513], [4.463, 0.636, 13.428], [10.426, 6.273, 17.876], [5.569, 6.084, 19.373], [8.991, 4.187, 16.855], [9.564, 4.684, 20.158], [4.78, 0.332, 17.629], [6.582, 9.71, 12.787], [2.419, 2.876, 15.999], [2.434, 6.381, 18.695], [7.643, 6.688, 18.23], [1.43, 7.94, 20.866], [3.944, 8.738, 13.964], [4.565, 8.721, 17.385]]}, "run_times": ["melt and quench of 2 cells with the learned potential PET-MAD, 64 runs (163 atoms): 2,901 to 10,385 s each on 4 vCPUs (AMD EPYC, Intel Xeon).", "r²SCAN relaxation, 127 runs (163 atoms): 127 to 1,508 s each on 16 vCPUs (AMD EPYC, Intel Xeon).", "HSE06 single point, 4 runs (163 atoms): 476 to 915 s each on 16 vCPUs (AMD EPYC, Intel Xeon)."]}